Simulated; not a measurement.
{"formula": "Ti2RuRh", "space_group": "Fm-3m", "property": "relaxed structure and formation energy", "method": {"name": "r²SCAN", "program": "dft", "known_error": "On alloys and other crystals with few anions or none in our tests, it missed measured formation enthalpies by 0.05 eV per atom and volumes by 1.5% on average. Its competing phases and elements may have used any of our builds. Put on one zero, their energies agreed within 0.13 meV per atom in nine of ten, but about one magnetic run in fifty ended in another state."}, "notes": ["A learned potential took the relaxation's first steps, and DFT finished it. No distortion of lower symmetry was looked for, except any that an order of spins or orbitals brings, so the crystal may be unstable against one.", "The hull is built from a list of measured and predicted phases of these elements, in the same method. Most of those were relaxed by a learned potential and then loosely by DFT, which in a few left the potential's cell as it was.", "In our tests the cohesive energies of 22 transition metals missed by 0.4 eV per atom on average, and a compound carries its elements' errors in proportion.", "The states at the Fermi level are averaged over about 0.1 eV.", "The formation energy is relative to ω-Ti (lower in r²SCAN than its usual form), hcp Ru and fcc Rh.", "Our list of phases has no other structure of this formula, so none was compared.", "The relaxed crystal is itself among the listed phases, one from the Materials Project."], "values": {"formation_energy_eV_per_atom": -0.795, "energy_above_hull_meV_per_atom": 31, "cohesive_energy_eV_per_atom": 6.07, "band_gap_eV": 0.0, "states_at_fermi_level_per_eV_per_atom": 0.83, "unenhanced_sommerfeld_coefficient_mJ_per_K2_per_mol_of_atoms": 1.97, "density_g_per_cm3": 8.56, "volume_Å3_per_atom": 14.54, "magnetic_order": "none", "dimensions_of_bonding": 3, "is_polar": false, "nearest_neighbours_Å": {"Ti–Rh": 2.66, "Ti–Ru": 2.66}, "neighbours": {"Ti": "4 Rh at 2.66 Å, 4 Ru at 2.66 Å and 6 Ti at 3.07 Å", "Ru": "8 Ti at 2.66 Å and 6 Rh at 3.07 Å", "Rh": "8 Ti at 2.66 Å and 6 Ru at 3.07 Å"}, "lowest_mixture_of_other_formulas": [{"formula": "TiRh", "space_group": "Cmcm", "share_of_atoms": 0.5, "formation_energy_eV_per_atom": -0.814, "structure_is_by_analogy": true}, {"formula": "TiRu", "space_group": "Pm-3m", "share_of_atoms": 0.5, "formation_energy_eV_per_atom": -0.839, "structure_is_from": "the Materials Project"}], "energy_above_that_mixture_meV_per_atom": 31}, "structure": {"cell": {"a": 6.15}, "sites": [["Ti", "8c", 0.25, 0.25, 0.25], ["Ru", "4a", 0, 0, 0], ["Rh", "4b", 0.5, 0.5, 0.5]], "relaxed_in": "r²SCAN", "before_relaxation": {"source": "a calculated one from the Materials Project", "space_group": "Fm-3m", "cell": {"a": 6.157}, "sites": [["Ti", "8c", 0.25, 0.25, 0.25], ["Ru", "4a", 0, 0, 0], ["Rh", "4b", 0.5, 0.5, 0.5]]}}, "notes_on_the_results": {"notes": ["No lower state came from starting with parallel or opposed spins. The first, coarse run had moments, which died in the relaxation."]}, "run_times": {"relaxation_and_ground_state": ["The learned potential PET-MAD, first guess at the structure, which DFT may not use (4 atoms): 13 s on 4 vCPUs (AMD EPYC).", "r²SCAN single point, 7 runs: from 6 s (4 atoms, 8×8×8 k-mesh, light settings) to 21 s (8 atoms, 256 k-points, spin-polarised, light settings) on 4 vCPUs (Intel Xeon), summing to 83 s.", "r²SCAN relaxation, 3 runs (4 atoms): from 13 s (9×9×9 k-mesh, spin-polarised, 5 steps) to 20 s (15×15×15 k-mesh, 4 steps) on 4 vCPUs (Intel Xeon), summing to 50 s.", "r²SCAN single point with band energies (4 atoms, 9×9×9 k-mesh, bands at 132 k-points): 6 s on 4 vCPUs (AMD EPYC).", "Together these used 10 vCPU-minutes."]}}